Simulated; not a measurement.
{"formula": "Tl2BiP2S7", "space_group": "C2/c", "property": "relaxed structure and ground state", "method": {"name": "PBEsol", "program": "VASP 6.6.1", "in_general": "The crystal is relaxed with density functional theory in VASP, a plane-wave PAW code, using PBEsol, a GGA functional, with spin. DFT starts from a learned potential's guess (PET-MAD or PET-OMat) where that lies near the starting structure, and from the starting structure too where the guess goes far. A few collinear magnetic orders are tried wherever a moment survives, and the relaxation keeps the starting symmetry unless such an order lowers it. All this is at 0 K, for perfectly ordered crystals, without zero-point energy, spin–orbit coupling, a Hubbard U or long-range dispersion forces. VASP gives the energies, forces and stresses, and our own optimiser moves the atoms and the cell, with the stress corrected for the finite cutoff.", "caveats": ["Spin–orbit coupling, which is left out, may narrow this gap. In our tests on 266 insulators with bismuth, pooled over methods from PBE and r²SCAN to hybrids and G₀W₀, it took 0.45 eV off the gap in the median, and up to 1.7."]}, "structure": {"cell": {"a": 23.019, "b": 6.629, "c": 18.454, "beta": 120.53}, "sites": [["Tl", "8f", 0.0046, 0.0413, 0.3747], ["Tl", "8f", 0.1755, 0.4943, 0.5262], ["Bi", "8f", 0.1621, 0.4412, 0.7448], ["P", "8f", 0.0489, 0.4675, 0.8102], ["P", "8f", 0.1639, 0.0153, 0.1363], ["S", "8f", 0.0254, 0.4706, 0.9005], ["S", "8f", 0.0972, 0.2102, 0.8076], ["S", "8f", 0.0987, 0.2227, 0.5857], ["S", "8f", 0.101, 0.2876, 0.3067], ["S", "8f", 0.1054, 0.2683, 0.1034], ["S", "8f", 0.2184, 0.0257, 0.7657], ["S", "8f", 0.2296, 0.0233, 0.092]], "relaxed_in": "PBEsol", "starting_structure": "a measured one from the Crystallography Open Database", "before_relaxation": {"space_group": "C2/c", "cell": {"a": 22.964, "b": 6.694, "c": 18.472, "beta": 121.2}, "sites": [["Tl", "8f", 0.011, 0.0234, 0.3864], ["Tl", "8f", 0.1819, 0.4988, 0.5269], ["Bi", "8f", 0.1605, 0.4558, 0.7454], ["P", "8f", 0.0488, 0.4824, 0.8112], ["P", "8f", 0.1624, 0.0021, 0.1348], ["S", "8f", 0.0242, 0.4837, 0.8996], ["S", "8f", 0.0985, 0.2295, 0.8104], ["S", "8f", 0.0986, 0.2356, 0.5827], ["S", "8f", 0.1015, 0.2754, 0.3088], ["S", "8f", 0.1048, 0.252, 0.0982], ["S", "8f", 0.2168, 0.0349, 0.7642], ["S", "8f", 0.2305, 0.0085, 0.0931]]}}, "values": {"volume_Å3_per_atom": 25.27, "density_g_per_cm3": 4.95, "formation_energy_eV_per_atom": -0.385, "band_gap_eV": 1.93, "least_direct_gap_eV": 2.02, "magnetic_order": "none"}, "measured": ["Measured at 175 K: a = 22.964 Å, b = 6.694 Å, c = 18.472 Å and β = 121.20° (McGuire et al., Chemistry of Materials, 2005; COD 4000519). The relaxed volume is 0.1% smaller. In the measured cell, the relaxed fractional coordinates put every atom within 0.23 Å of its measured place."], "notes_on_the_results": {"notes": ["Relaxed Tl₂BiP₂S₇: space group C2/c, 48 atoms in the primitive cell, 25.27 Å³ per atom, 4.95 g/cm³", "Neighbours: Tl1 has 9 S at 3.14 to 3.57 Å [1 more S at 4.18 Å]. Tl2 has 6 S at 3.04 to 3.64 Å [2 more S at 3.76 to 3.80 Å]. Bi has 7 S at 2.77 to 2.98 Å. P1 has 3 S (1 at 2.00, 1 at 2.04 and 1 at 2.05 Å) and 1 P at 2.22 Å. P2 has 4 S (1 at 2.04, 2 at 2.05 and 1 at 2.08 Å). S1 has 1 P at 2.00 Å and 3 Tl (1 at 3.04, 1 at 3.27 and 1 at 3.43 Å). S2, S4 and S5 have 1 P at 2.04 to 2.05 Å, 1 Bi at 2.77 to 2.96 Å and 2 Tl at 3.07 to 3.46 Å. S3 has 1 P at 2.05 Å, 1 Bi at 2.92 Å and 3 Tl (1 at 3.09, 1 at 3.32 and 1 at 3.57 Å). S6 has 1 P at 2.08 Å, 2 Bi at 2.91 and 2.98 Å and 1 Tl at 3.35 Å. S7 has 1 P at 2.05 Å, 1 Bi at 2.78 Å (P–S–Bi 90°) and 2 Tl at 3.42 and 3.64 Å. The shortest Tl–P distance is 3.56 Å.", "DFT ends in this structure both from the starting structure and from a learned potential's guess.", "Formation energy: −0.385 eV per atom, from hcp Tl (space group P6_3/mmc), rhombohedral Bi (space group R-3m), black P (space group Cmce; measured enthalpies usually start from red P or else from white P, which lies higher) and orthorhombic S₈ (space group Fddd).", "Magnetism: no moments survive from a start with parallel spins.", "Band gap (PBEsol): 1.93 eV, indirect, from a point near k = (0.79, 0.37, 0.03) to a point near k = (0.36, 0, −0.59). The least direct gap is 2.02 eV, at a point near k = (0.48, 0, 0.29). Spin–orbit coupling, which is left out, may narrow this gap. In our tests on 266 insulators with bismuth, pooled over methods from PBE and r²SCAN to hybrids and G₀W₀, it took 0.45 eV off the gap in the median, and up to 1.7. Here k is in the reciprocal axes of the conventional cell."]}, "run_times": {"this_calculation": ["The learned potential PET-MAD, first guess at the structure, which DFT may not use (48 atoms): 35 s on 4 vCPUs (AMD EPYC).", "VASP, PBEsol single point, 2 runs (48 atoms, 5 k-points, spin-polarised, light settings): 5.0 to 5.2 min each on 32 vCPUs (AMD EPYC).", "The learned potential PET-OMat, finite-difference Hessian to precondition DFT's relaxation, 3 runs (48 atoms): 16 to 17 s each on 4 vCPUs (Intel Xeon), summing to 50 s.", "VASP, PBEsol relaxation, 3 runs (48 atoms): from 8.9 min (3 k-points, 5 steps) to 17 min (5 k-points, 6 steps) on 32 vCPUs, summing to 42 min.", "VASP, PBEsol single point with band energies (48 atoms, 10 k-points, bands at 113 k-points): 57 min on 32 vCPUs (AMD EPYC).", "Together these used 58 vCPU-hours."]}}